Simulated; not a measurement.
{"formula": "CuMg2InS4", "space_group": "I-42m", "property": "Pockels effect", "method": {"name": "r²SCAN perturbation theory for χ⁽²⁾, the Raman tensors, the Born charges and the vibrations at Γ, in a clamped cell at 0 K and at low optical frequency", "program": "The DFT code, with our own scripts for combining those by Veithen, Gonze and Ghosez's formula", "known_error": "In our tests on ten bulk crystals with gaps over 1.5 eV in r²SCAN, a main entry was typically 16% from the measured one and 0.6 to 1.3 times it, but three or four times off against films of AlN and GaN, and other entries were rougher."}, "notes": ["r is in Voigt's notation, with x, y and z along a, b and c. Symmetry gives the entries that aren't listed, and all change sign in the inverted crystal.", "Each largest value is over all polarisations of the light and directions of the field. The field's sense, which isn't given, is the one that makes r positive, and its parts' signs follow that.", "A field E changes the refractive index n by −n³rE/2.", "Copper's filled 3d levels lie too high in r²SCAN, which often makes the gap far too narrow, so the electrons' response may be several times too large.", "A direction in square brackets is a lattice vector's.", "The remaining notes are on the crystal's structure and ground state.", "r²SCAN puts Cu's and Ag's filled d levels too high, so such a compound's gap is typically 0.6 to 1.1 eV too narrow, and can close."], "values": {"largest_r_pm_per_V": 1.36, "largest_n3r_pm_per_V": 18.0, "largest_n3r_over_the_permittivity_along_the_field_pm_per_V": 2.25, "of_the_largest_r": {"light_polarised": "along [110]", "field": "along c", "electrons_part_pm_per_V": -0.63, "ions_part_pm_per_V": 1.99, "clamped_permittivity_along_the_field": 7.98, "vibrations_that_give_most": [{"frequency_cm-1": 186, "part_pm_per_V": 2.52, "kinetic_energy": "43% on S, 24% on Cu, 22% on In and 11% on Mg"}, {"frequency_cm-1": 311, "part_pm_per_V": -0.45, "kinetic_energy": "83% on S and 13% on In"}]}, "r_pm_per_V": {"r63": -1.36, "r41": 0.64}, "electrons_parts_pm_per_V": {"r63": 0.63, "r41": 0.7}, "ions_parts_pm_per_V": {"r63": -1.99, "r41": -0.06}, "refractive_indices_for_light_polarised": {"across c": 2.365, "along c": 2.256}}, "structure": {"cell": {"a": 5.609, "c": 11.159}, "sites": [["Cu", "2a", 0, 0, 0], ["Mg", "4d", 0, 0.5, 0.25], ["In", "2b", 0, 0, 0.5], ["S", "8i", 0.2385, 0.2385, 0.1223]], "relaxed_in": "r²SCAN", "starting_structure": "a calculated one, made by putting other elements into a structure from the Materials Project or the Crystallography Open Database and relaxing it with the learned potential PET-OMat"}, "ground_state": {"method": "r²SCAN", "program": "dft", "energy_above_hull_meV_per_atom": 28, "magnetic_order": "none"}, "notes_on_the_results": {"notes": ["The electrons' response keeps r²SCAN's own gap, which is about 1.5 eV on its k-mesh, though a mesh can miss the band edges. The cell is clamped, as above its acoustic resonances, so the part that a piezoelectric strain adds is left out.", "The product n³r is largest for about the same light and field as r.", "The ratio of n³r to the clamped permittivity along the field is largest for about the same light and field as r."]}, "run_times": {"this_property": ["r²SCAN DFPT Raman tensors and χ⁽²⁾ with their ground state (8 atoms, 4×4×4 k-mesh, 7×7×7 k-mesh for the density and further k-points of its own for the field's response): 90 s on 16 vCPUs (AMD EPYC).", "r²SCAN DFPT Γ-point phonons, permittivity and Born charges with their ground state (8 atoms, 5×5×5 k-mesh, further k-points of its own for the field's response): 29 s on 16 vCPUs (AMD EPYC).", "Together these used 32 vCPU-minutes."]}}